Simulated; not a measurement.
{"formula": "BaB2Se6", "space_group": "Cmce", "property": "point defect", "of": {"defect": "interstitial H"}, "method": {"name": "HSE06 supercell at one k-point, with the atoms held where r²SCAN left them after a search in PBEsol, and corrected for its size", "program": "VASP 6.6.1, with our DFT code for the band gap and the permittivities, and pydefect 0.10.1 for the correction", "known_error": "Hydrogen's levels were 0.09 eV from measured ones on average in eight semiconductors."}, "notes": ["Only its likeliest places were calculated, so a lower one may have been missed. Only the nearest neighbours are listed, so longer bonds may be left out.", "The remaining notes are on the crystal's structure and ground state.", "The gap in r²SCAN is typically 20 to 30% too narrow, by our tests."], "caution": "Some of these results are doubtful; see the notes after them.", "structure": {"cell": {"a": 11.398, "b": 7.715, "c": 10.515}, "sites": [["Ba", "4a", 0, 0, 0], ["B", "8d", 0.3867, 0, 0], ["Se", "8f", 0, 0.0993, 0.3634], ["Se", "16g", 0.208, 0.1853, 0.5921]], "relaxed_in": "r²SCAN", "starting_structure": "a measured one from the Crystallography Open Database"}, "values": {"host_band_gap_eV": 2.71, "stable_charges": [1, -1], "transition_levels": [{"charges": "+1/-1", "above_valence_band_eV": 0.89, "below_conduction_band_eV": 1.82}]}, "ground_state": {"method": "r²SCAN", "program": "our DFT code", "energy_above_hull_meV_per_atom": 4, "magnetic_order": "none"}, "notes_on_the_results": {"notes": ["Charges from +1 to −1 were calculated, in a supercell of 54 atoms whose images lie 10.5 Å apart. There, at one mean-value k-point, away from Γ, VASP relaxed twelve defect structures with PBEsol, and then, with r²SCAN, the best at each charge that the defect held. A relaxation stops, often at its first step in the second functional, once it is predicted to gain under 4 meV more in the first or 8 meV in the second, and that gain is counted. One that runs out of steps may have up to 50 meV left. The size correction (after Kumagai and Oba) uses a static permittivity taken as 10.9 to 18.0 by axis. In our DFT code's perturbation theory with r²SCAN a polar vibration is too near zero in frequency to fix the permittivity, and that vibration is taken as real and very soft.", "VASP then ran HSE06 on four of the defect's structures and on the perfect cell, with the atoms held. Those are the states that were stable in r²SCAN or might become so, and the hybrid hasn't tested any other charge. The valence-band top is the perfect cell's highest level, moved by r²SCAN's step from its k-point to the true top, and the gap of 2.7 eV is HSE06's by our DFT code.", "As the Fermi level rises through the gap, the defect's charge goes from +1 to −1. (+1/−1) lies 0.89 eV above the valence-band top and 1.82 eV below the conduction-band bottom. It takes more than one electron at once (negative U), and there the charge 0 lies 0.36 eV higher.", "Counting from the valence-band top, the study from r²SCAN's energies, in the same gap, has (+1/−1) at 0.80 eV.", "At a charge of +1, it has 1 Se at 1.47 Å. At a charge of −1, it has 1 B at 1.18 Å, and one B atom has moved 1.3 Å towards it.", "At a charge of −1 at least one starting structure didn't settle, or rearranged the whole cell, and is left out.", "HSE06 often makes so wide a gap too narrow, by a few tenths of an eV or, in the widest, by over 2 eV, so levels may lie further from one edge or both than is given, and one just inside the true gap may be missed."]}, "run_times": {"this_property": ["Our DFT code, r²SCAN single point, 2 runs (18 atoms): 11 s (24 k-points) and 25 s (96 k-points) on 4 vCPUs (AMD EPYC).", "Our DFT code, HSE06 single point with band energies (18 atoms, 24 k-points, bands at 3 k-points): 4.5 min on 16 vCPUs (AMD EPYC).", "Our DFT code, r²SCAN single point with band energies (18 atoms, 63 k-points, bands at 4 k-points): 19 s on 4 vCPUs (AMD EPYC).", "Our DFT code, r²SCAN DFPT Γ-point phonons, permittivity and Born charges with their ground state (18 atoms, 32 k-points, further k-points of its own for the field's response): 1.8 min on 16 vCPUs (AMD EPYC).", "Our DFT code, r²SCAN DFPT Γ-point phonons with their ground state (18 atoms, 144 k-points): 2.5 min on 16 vCPUs (AMD EPYC).", "pydefect, finite-size charge corrections, 30 runs: 2 to 3 s each on 4 vCPUs (Intel Xeon), summing to 75 s.", "Its runs, timed or not, include those on the perfect crystal, and the semilocal search for the defect's structures."]}}